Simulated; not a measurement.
{"formula": "C21H14BrClN2", "space_group": "P-1", "property": "point defect", "of": {"defect": "H vacancy", "site": ["H", "2i", 0.3028, 0.8957, 0.0947]}, "method": {"name": "HSE06 supercell at one k-point, with the atoms held where r²SCAN+rVV10 left them after a search in PBEsol, and corrected for its size", "program": "VASP 6.6.1, with our DFT code for the band gap and the permittivities, and pydefect 0.10.1 for the correction"}, "notes": ["Only the nearest neighbours are listed, so longer bonds may be left out.", "The remaining notes are on the crystal's structure and ground state.", "In a crystal of molecules, the gap in r²SCAN+rVV10 was typically 35 to 45% narrower than by G₀W₀ in our tests."], "caution": "Some of these results are doubtful; see the notes after them.", "values": {"host_band_gap_eV": 4.02, "stable_charges": [1, 0, -1], "further_charges_may_be_stable": true, "transition_levels": [{"charges": "+1/0", "above_valence_band_eV": 0.78, "below_conduction_band_eV": 3.23}, {"charges": "0/-1", "above_valence_band_eV": 3.23, "below_conduction_band_eV": 0.79}]}, "structure": {"cell": {"a": 5.809, "b": 8.802, "c": 16.182, "alpha": 85.43, "beta": 85.9, "gamma": 87.03}, "sites": [["C", "2i", 0.0049, 0.2645, 0.3325], ["C", "2i", 0.026, 0.6347, 0.2248], ["C", "2i", 0.0442, 0.0752, 0.851], ["C", "2i", 0.0648, 0.6368, 0.7327], ["C", "2i", 0.1664, 0.8447, 0.1353], ["C", "2i", 0.1757, 0.3395, 0.3689], ["C", "2i", 0.1865, 0.2877, 0.762], ["C", "2i", 0.19, 0.6022, 0.8778], ["C", "2i", 0.2029, 0.6991, 0.1734], ["C", "2i", 0.2205, 0.142, 0.8], ["C", "2i", 0.2253, 0.6608, 0.7952], ["C", "2i", 0.2276, 0.1691, 0.4968], ["C", "2i", 0.3092, 0.2844, 0.4392], ["C", "2i", 0.3352, 0.6365, 0.9375], ["C", "2i", 0.3536, 0.1161, 0.5635], ["C", "2i", 0.352, 0.7053, 0.4825], ["C", "2i", 0.413, 0.7529, 0.7735], ["C", "2i", 0.4392, 0.2132, 0.1676], ["C", "2i", 0.4362, 0.8213, 0.4272], ["C", "2i", 0.4813, 0.2709, 0.0858], ["C", "2i", 0.4795, 0.6538, 0.5493], ["H", "2i", 0.0509, 0.8496, 0.6519], ["H", "2i", 0.0446, 0.5322, 0.8965], ["H", "2i", 0.0719, 0.9614, 0.8807], ["H", "2i", 0.0626, 0.1214, 0.4896], ["H", "2i", 0.1906, 0.6555, 0.4728], ["H", "2i", 0.3028, 0.8957, 0.0947], ["H", "2i", 0.3031, 0.5937, 1.0017], ["H", "2i", 0.322, 0.3402, 0.7215], ["H", "2i", 0.2911, 0.0265, 0.6079], ["H", "2i", 0.2942, 0.1422, 0.1853], ["H", "2i", 0.3671, 0.636, 0.1644], ["H", "2i", 0.3851, 0.0808, 0.7896], ["H", "2i", 0.4154, 0.564, 0.5932], ["H", "2i", 0.4448, 0.7981, 0.7097], ["N", "2i", 0.0638, 0.4891, 0.2677], ["N", "2i", 0.2101, 0.4768, 0.3294], ["Br", "2i", 0.2896, 0.2184, 0.0029], ["Cl", "2i", 0.2735, 0.8916, 0.3454]], "relaxed_in": "r²SCAN+rVV10", "starting_structure": "a measured one from the Crystallography Open Database"}, "ground_state": {"method": "r²SCAN+rVV10", "program": "our DFT code", "energy_above_hull_meV_per_atom": 283, "magnetic_order": "none"}, "notes_on_the_results": {"notes": ["Charges from +3 to −1 were calculated, in a supercell of 156 atoms whose images lie 10.3 Å apart. There, at one mean-value k-point, away from Γ, VASP relaxed eleven defect structures with PBEsol, and then, with r²SCAN+rVV10, the best at each charge that the defect held. A relaxation stops, often at its first step in the second functional, once it is predicted to gain under 4 meV more in the first or 8 meV in the second, and that gain is counted. One that runs out of steps may have up to 50 meV left. The size correction (after Kumagai and Oba) uses a static permittivity of 2.6 to 4.2 by axis. Of two sites it is on the one that is lowest at a charge of +1, by 1.44 eV in PBEsol. Its other charges were started only there, and on another site its levels may differ. Of the 14 sites that H has, only three were calculated.", "VASP then ran HSE06 on three of the defect's structures and on the perfect cell, with the atoms held. Those are the states that were stable in r²SCAN or might become so, and the hybrid hasn't tested any other charge. The valence-band top is the perfect cell's highest level, moved by r²SCAN's step from its k-point to the true top, and the gap of 4.0 eV is HSE06's by our DFT code.", "As the Fermi level rises through the gap, the defect's charge seems to go from +1 to 0, then −1. (+1/0) lies 0.78 eV above the valence-band top and 3.23 eV below the conduction-band bottom. (0/−1) lies 3.23 eV above the valence-band top and 0.79 eV below the conduction-band bottom.", "Counting from the valence-band top, the study from r²SCAN+rVV10's energies, in the same gap, has (+1/0) at 0.56 eV; (0/−1) at 3.21 eV.", "At a charge of +1, one H atom nearby moves 1.4 Å, to lie between two empty sites, and then has 1 C at 1.08 Å, while 3 other H atoms move 0.7 to 1.1 Å, and one Br and one C have formed a bond of 1.96 Å. At a charge of 0, with one unpaired electron and 74% of the atoms' spin on one C, its nearest C (at first 1.08 Å away) moves by under 0.05 Å on average. At a charge of −1, its nearest C (at first 1.08 Å away) moves about 0.1 Å inwards.", "It didn't settle on every site, so a lower one may have been missed.", "The study in r²SCAN has these doubts, which the hybrid hasn't tested. A separate search, for the crystal's doping limits, found this defect lower, with a formation energy at the valence-band top of 5.07 eV at a charge of −1, though perhaps on another site. So a stable charge or a level may be missing or wrong here.", "HSE06 often makes so wide a gap too narrow, by a few tenths of an eV or, in the widest, by over 2 eV, so levels may lie further from one edge or both than is given, and one just inside the true gap may be missed.", "The remaining notes are on the crystal's structure and ground state.", "Its volume ends 7% smaller than in the measured structure from which it began. The calculation leaves out thermal and zero-point expansion."], "on_the_method": {"known_error": "This sort of defect wasn't checked systematically, but donors' levels deeper than 0.1 eV were 0.3 eV from measured ones on average, and anion vacancies' 0.5 eV."}}, "run_times": {"this_property": ["Our DFT code, r²SCAN single point, 2 runs (78 atoms): 12 s (12 k-points) and 40 s (56 k-points) on 16 vCPUs (Intel Xeon).", "Our DFT code, r²SCAN single point with band energies, 4 runs (78 atoms): from 16 s (24 k-points, bands at 4 k-points) to 74 s (12 k-points, bands at 59 k-points) on 16 vCPUs (Intel Xeon), summing to 2.6 min.", "Our DFT code, HSE06 single point with band energies (78 atoms, 8 k-points, bands at 4 k-points): 5.5 min on 32 vCPUs (Intel Xeon).", "Our DFT code, r²SCAN DFPT Γ-point phonons, permittivity and Born charges with their ground state (78 atoms, 12 k-points, further k-points of its own for the field's response): 4.8 min on 16 vCPUs (Intel Xeon).", "pydefect, finite-size charge corrections, 11 runs: 2 to 5 s each on 4 vCPUs, summing to 39 s.", "Its runs, timed or not, include those on the perfect crystal, and the semilocal search for the defect's structures."]}}